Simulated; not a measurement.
{"formula": "Zr4AuAlN2", "space_group": "P-6m2", "property": "relaxed structure and formation energy", "method": {"name": "r²SCAN", "program": "dft", "known_error": "On compounds other than oxides and halides in our tests, it missed measured formation enthalpies by 0.06 eV per atom and volumes by 1.6% on average. Its competing phases and elements may have used any of our builds. Put on one zero, their energies agreed within 0.13 meV per atom in nine of ten, but about one magnetic run in fifty ended in another state."}, "notes": ["A learned potential took the relaxation's first steps, and DFT finished it. No distortion of lower symmetry was looked for, except any that an order of spins or orbitals brings, so the crystal may be unstable against one.", "The values with spin–orbit coupling rest on a further run, with no atom moved. All the others leave it out.", "The hull is built from a list of measured and predicted phases of these elements, in the same method. Most of those were relaxed by a learned potential and then loosely by DFT, which in a few left the potential's cell as it was.", "In our tests the cohesive energies of 22 transition metals missed by 0.4 eV per atom on average, and a compound carries its elements' errors in proportion.", "The states at the Fermi level are averaged over about 0.1 eV.", "A label such as Zr1 counts that element's sites, in the structure's order.", "Our list of phases has no other structure of this formula, so none was compared."], "values": {"formation_energy_eV_per_atom": -1.203, "energy_above_hull_meV_per_atom": 98, "cohesive_energy_eV_per_atom": 6.12, "band_gap_eV": 0.0, "states_at_fermi_level_per_eV_per_atom": 0.41, "unenhanced_sommerfeld_coefficient_mJ_per_K2_per_mol_of_atoms": 0.97, "density_g_per_cm3": 7.78, "volume_Å3_per_atom": 16.46, "magnetic_order": "none", "formation_energy_with_spin_orbit_eV_per_atom": -1.212, "band_gap_with_spin_orbit_eV": 0.0, "states_at_fermi_level_with_spin_orbit_per_eV_per_atom": 0.42, "dimensions_of_bonding": 3, "is_polar": false, "nearest_neighbours_Å": {"Zr–N": 2.26, "Zr–Au": 2.94, "Zr–Al": 2.98}, "neighbours": {"Zr1": "3 N at 2.29 Å, 3 Al at 2.98 Å and 9 Zr (3 at 3.15 and 6 at 3.28 Å)", "Zr2": "3 N at 2.26 Å, 3 Au at 2.94 Å and 9 Zr (3 at 3.15 and 6 at 3.28 Å)", "Au": "6 Zr at 2.94 Å and 6 Au at 3.28 Å [anticuboctahedron]", "Al": "6 Zr at 2.98 Å and 6 Al at 3.28 Å [anticuboctahedron]", "N": "6 Zr (3 at 2.26 and 3 at 2.29 Å) [NZr₆ octahedron]"}, "lowest_mixture_of_other_formulas": [{"formula": "Zr3AuN", "space_group": "Cmcm", "share_of_atoms": 0.417, "formation_energy_eV_per_atom": -1.151, "structure_is_from": "Alexandria"}, {"formula": "ZrN", "space_group": "P6_3/mmc", "share_of_atoms": 0.333, "formation_energy_eV_per_atom": -1.953, "structure_is_from": "our own calculations"}, {"formula": "Zr2AuAl3", "space_group": "R-3m", "share_of_atoms": 0.25, "formation_energy_eV_per_atom": -0.683, "structure_is_by_analogy": true}], "energy_above_that_mixture_meV_per_atom": 98}, "structure": {"cell": {"a": 3.277, "c": 14.159}, "sites": [["Zr", "2g", 0, 0, 0.337], ["Zr", "2h", "1/3", "2/3", 0.159], ["Au", "1a", 0, 0, 0], ["Al", "1d", "1/3", "2/3", 0.5], ["N", "2i", "2/3", "1/3", 0.2464]], "relaxed_in": "r²SCAN", "before_relaxation": {"source": "a calculated one from the Open Quantum Materials Database", "space_group": "P-6m2", "cell": {"a": 3.283, "c": 14.208}, "sites": [["Zr", "2g", 0, 0, 0.3391], ["Zr", "2h", "1/3", "2/3", 0.1608], ["Au", "1a", 0, 0, 0], ["Al", "1d", "1/3", "2/3", 0.5], ["N", "2i", "2/3", "1/3", 0.249]]}}, "notes_on_the_results": {"notes": ["Through its 3 N, each Zr shares edges with 3 Zr, and corners with 9 Zr (Zr–N–Zr 92 to 179°). That count leaves out Au and Al.", "The formation energy is relative to ω-Zr (lower in r²SCAN than its usual form), fcc Au, fcc Al and N₂ molecules.", "The ZrN in the mixture lies 16 meV per atom below a measured form, which is in space group Fm-3m (COD 1538058).", "No lower state came from starting with parallel spins."]}, "run_times": {"relaxation_and_ground_state": ["The learned potential PET-MAD, first guess at the structure, which DFT may not use (8 atoms): 11 s on 4 vCPUs (AMD EPYC).", "r²SCAN single point, 5 runs (8 atoms): from 9 s (363 k-points, light settings) to 23 s (900 k-points) on 4 vCPUs, summing to 76 s.", "r²SCAN relaxation (8 atoms, 363 k-points, 5 steps): 15 s on 4 vCPUs (Intel Xeon).", "r²SCAN relaxation (8 atoms, 900 k-points, 4 steps): 17 s on 16 vCPUs (Intel Xeon).", "r²SCAN single point with band energies (8 atoms, 432 k-points, bands at 150 k-points): 17 s on 4 vCPUs (AMD EPYC).", "r²SCAN single point with density of states (8 atoms, 162 k-points, 1,296-point k-mesh for the density of states): 14 s on 4 vCPUs (AMD EPYC).", "r²SCAN+SOC single point with density of states (8 atoms, 162 k-points, 1,296-point k-mesh for the density of states): 19 s on 16 vCPUs (Intel Xeon).", "Together these used 18 vCPU-minutes."]}}